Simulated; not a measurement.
{"formula": "YFe(AsO4)2", "space_group": "I-4m2", "property": "altermagnetism and spin splitting", "method": {"name": "r²SCAN+U (U = 2.5 eV on Fe)", "program": "dft", "known_error": "Its classing of a given order agreed with a second analysis for all 137 antiferromagnets in our tests, so it is as sure as the calculated order and structure."}, "notes": ["The remaining notes are on the crystal's structure and ground state.", "In our tests on oxides, the gap in r²SCAN with a U missed measured ones by 0.5 eV on average, and was about as often too wide as too narrow.", "r²SCAN+U can choose the wrong magnetic order, or give one to a crystal that really has none."], "structure": {"cell": {"a": 6.857, "c": 6.149}, "sites": [["Y", "2a", 0, 0, 0], ["Fe", "2c", 0, 0.5, 0.25], ["As", "2b", 0, 0, 0.5], ["As", "2d", 0, 0.5, 0.75], ["O", "8i", 0.1902, 0, 0.6765], ["O", "8i", 0.3214, 0, 0.0631]], "relaxed_in": "r²SCAN+U (U = 2.5 eV on Fe)", "starting_structure": "a calculated one from the Alexandria database"}, "values": {"is_altermagnet": false, "largest_spin_moment_within_a_sphere_μB": 4.17}, "ground_state": {"method": "r²SCAN+U", "program": "dft", "energy_above_hull_meV_per_atom": 95, "magnetic_order": "antiferromagnetic"}, "notes_on_the_results": {"notes": ["In the calculated order, spins are opposed in half of the Fe–Fe pairs at 5.74 Å and in none at 6.15 Å. The real crystal's pattern can be another.", "It isn't an altermagnet, since a translation takes one spin's atoms to the other's, which makes the two spins' bands the same at every k-point. None of the orders that were searched is one."]}}